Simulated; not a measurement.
{"formula": "YZr2Co9", "space_group": "R-3m", "property": "magnetic moments under pressure", "method": {"name": "r²SCAN, from cells of slightly less and more volume with the shape and atoms relaxed, at 0 K", "program": "dft", "known_error": "In our tests of r²SCAN on three strongly magnetic metals, the net moment's fall with pressure was within 12% of the measured one in two of them, but three times too small in YFe₂, and in 29 crystals whose d ln m/d ln V was 1 or more, another meta-GGA found no magnetic order in half, and typically differed by a factor of two in the rest."}, "notes": ["The remaining notes are on the crystal's structure and ground state.", "r²SCAN puts the magnetic metals Cr, Fe and Co too low in energy beside many of their compounds, so one that has been made can seem unstable, most of all where that element is among its competing phases.", "r²SCAN can give a metal moments that are too large, or that the real one lacks, and can choose the wrong order."], "caution": "Some of these results are doubtful; see the notes after them.", "values": {"log_moment_slope_with_log_volume": 1.32, "hydrostatic_bulk_modulus_GPa": 149}, "structure": {"cell": {"a": 4.904, "c": 23.775}, "sites": [["Y", "3a", 0, 0, 0], ["Zr", "6c", 0, 0, 0.1413], ["Co", "3b", 0, 0, 0.5], ["Co", "6c", 0, 0, 0.3302], ["Co", "18h", 0.1683, 0.8317, 0.2494]], "relaxed_in": "r²SCAN", "starting_structure": "a calculated one from the Alexandria database"}, "ground_state": {"method": "r²SCAN", "program": "dft", "energy_above_hull_meV_per_atom": 35, "magnetic_order": "ferromagnetic"}, "notes_on_the_results": {"notes": ["With 2% less and more volume (steps of 0.02 in ln V), and the shape and atoms relaxed, in the same magnetic order, the pressure changes by +3.10 and −2.84 GPa, which is a bulk modulus of 149 GPa. Each 1% of volume changes a by 0.34% and c by 0.32%.", "The integral of the spin density's size, which is 1.50 μB per atom, changes by −2.71% when squeezed and by +2.58% when stretched, so d ln m/d ln V is 1.32. The net moment changes by −0.300 and +0.283 μB per formula unit.", "Its elastic constants didn't settle whether the structure is mechanically stable, and these results are for it with its symmetry kept.", "The remaining notes are on the crystal's structure and ground state.", "Learned potentials relaxed some other structures of this formula and put them higher, and DFT didn't calculate them, so one may still be lower."]}, "run_times": {"this_property": ["r²SCAN relaxation in a fixed cell, 7 runs (12 atoms, 500 k-points, spin-polarised): from 18 s (3 steps) to 85 s (4 steps) on 16 vCPUs, summing to 5.0 min."]}}